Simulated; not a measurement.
{"formula": "Mg2VO3(PO4)", "space_group": "Cm", "property": "second-order optical susceptibility", "method": {"name": "r²SCAN perturbation theory to third order, for the electrons at low frequency with the ions held", "program": "The DFT code, with our own scripts for the figures over directions", "known_error": "In our tests on 17 crystals with gaps over 1.5 eV in r²SCAN, a main entry was typically 15% from the one measured with infrared light and at worst 3 times it, in NaNO₂, and small entries were far rougher."}, "notes": ["The response has local fields but no excitons, and keeps r²SCAN's own gap, which is about 3.4 eV on its k-mesh, though a mesh can miss the band edges.", "d is half of χ⁽²⁾, in Voigt's notation with x along a, y along b and z normal to both. Symmetry, and Kleinman's at low frequency, gives the entries that aren't listed, and all change sign in the inverted crystal.", "A powder's d is Kurtz and Perry's root mean square over orientations, which ignores phase matching. The largest d is a size, without its sign.", "A direction in square brackets is a lattice vector's.", "The remaining notes are on the crystal's structure and ground state.", "In our tests on thirteen oxides of pentavalent V, the gap in r²SCAN was from 13% narrower than the measured one to 30% wider, and more often wider."], "values": {"powder_d_pm_per_V": 4.77, "largest_d_with_pump_and_harmonic_polarised_alike_pm_per_V": 10.6, "light_polarised_for_that_d": "along [2 0 −1]", "d_pm_per_V": {"d11": 8.79, "d33": -3.34, "d31": -3.27, "d32": 1.58, "d13": 0.61, "d12": 0.26}, "refractive_indices_for_light_polarised": {"along b": 1.77, "at θ = 11° from z and φ = 0° from x": 1.793, "at θ = 79° from z and φ = 180° from x": 1.874}, "miller_ratio_pm_per_V": 0.399}, "structure": {"cell": {"a": 6.391, "b": 8.445, "c": 4.736, "beta": 103.15}, "sites": [["Mg", "4b", 0, 0.1893, 0], ["V", "2a", 0.2606, 0, 0.5975], ["P", "2a", 0.7276, 0, 0.4051], ["O", "2a", 0.1166, 0, 0.2489], ["O", "2a", 0.5243, 0, 0.5332], ["O", "2a", 0.9124, 0, 0.6813], ["O", "4b", 0.227, 0.3504, 0.2229], ["O", "4b", 0.2613, 0.169, 0.7904]], "relaxed_in": "r²SCAN", "starting_structure": "a calculated one from the Open Quantum Materials Database"}, "ground_state": {"method": "r²SCAN", "program": "dft", "energy_above_hull_meV_per_atom": 8, "magnetic_order": "none"}, "notes_on_the_results": {"notes": ["Miller's ratio is the powder's d over the cube of the mean linear susceptibility. The run bounds its own numerical error at 0.01 pm/V in an entry of d."]}, "run_times": {"this_property": ["r²SCAN DFPT Raman tensors and χ⁽²⁾ with their ground state (11 atoms, 36 k-points, 4×4×4 k-mesh for the density and further k-points of its own for the field's response): 33 s on 16 vCPUs (AMD EPYC)."]}}